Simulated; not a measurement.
{"formula": "C12H6N4O2S", "space_group": "P-1", "property": "relaxed structure and formation energy", "method": {"name": "r²SCAN+rVV10", "program": "dft", "known_error": "On molecular and organic crystals with hydrogen in our tests, none with a Hubbard U, it put 14 formation energies 0.1 eV per atom below their measured enthalpies, and made volumes 5% too small, on average. Its competing phases and elements may have used any of our builds. Put on one zero, their energies agreed within 0.13 meV per atom in nine of ten, but about one magnetic run in fifty ended in another state."}, "notes": ["The hull is built from a list of measured and predicted phases of these elements, in the same method. Most of those were relaxed by a learned potential and then loosely by DFT, which in a few left the potential's cell as it was.", "The formation energy leaves out zero-point energy, which matters with so much hydrogen.", "The cohesive energy is relative to free atoms, and not to free molecules.", "An organic compound can lie far above the hull and still keep, since its bonds change only over high barriers.", "The groups are judged by their atoms' distances, and leave out bonds to metals.", "A label such as C1 counts that element's sites, in the structure's order.", "The formation energy is relative to graphite, H₂ molecules, O₂ molecules, N₂ molecules and orthorhombic S₈.", "Our list of phases has no other structure of this formula, so none was compared."], "caution": "Some of these results are doubtful; see the notes after them.", "structure": {"cell": {"a": 5.013, "b": 8.724, "c": 12.353, "alpha": 71.47, "beta": 87.76, "gamma": 87.41}, "sites": [["C", "2i", 0.0483, 0.2538, 0.048], ["C", "2i", 0.069, 0.025, 0.2605], ["C", "2i", 0.0774, 0.9064, 0.3773], ["C", "2i", 0.0902, 0.6987, 0.597], ["C", "2i", 0.0977, 0.3243, 0.4746], ["C", "2i", 0.1049, 0.2198, 0.5867], ["C", "2i", 0.1179, 0.9875, 0.8184], ["C", "2i", 0.1277, 0.8707, 0.9261], ["C", "2i", 0.2321, 0.2535, 0.13], ["C", "2i", 0.2693, 0.8227, 0.5529], ["C", "2i", 0.2783, 0.2446, 0.6691], ["C", "2i", 0.2828, 0.126, 0.7882], ["H", "2i", 0.0499, 0.3473, 0.9658], ["H", "2i", 0.1022, 0.6218, 0.6849], ["H", "2i", 0.2384, 0.421, 0.4467], ["H", "2i", 0.2716, 0.8811, 0.9865], ["H", "2i", 0.3775, 0.3475, 0.1119], ["H", "2i", 0.4251, 0.8432, 0.6053], ["O", "2i", 0.1633, 0.6597, 0.2229], ["O", "2i", 0.4229, 0.467, 0.8262], ["N", "2i", 0.2438, 0.1433, 0.2333], ["N", "2i", 0.2636, 0.9241, 0.4461], ["N", "2i", 0.4265, 0.3673, 0.6541], ["N", "2i", 0.4333, 0.1656, 0.8566], ["S", "2i", 0.4499, 0.6524, 0.2177]], "relaxed_in": "r²SCAN+rVV10", "before_relaxation": {"source": "a measured one from the Crystallography Open Database", "space_group": "P-1", "cell": {"a": 5.056, "b": 8.965, "c": 12.523, "alpha": 71.25, "beta": 89.04, "gamma": 89.35}, "sites": [["C", "2i", 0.0577, 0.2452, 0.0539], ["C", "2i", 0.0704, 0.0218, 0.2634], ["C", "2i", 0.0781, 0.9042, 0.3792], ["C", "2i", 0.0929, 0.6991, 0.5947], ["C", "2i", 0.0948, 0.3251, 0.4767], ["C", "2i", 0.1028, 0.2208, 0.5873], ["C", "2i", 0.113, 0.9909, 0.8159], ["C", "2i", 0.1189, 0.8767, 0.9226], ["C", "2i", 0.2373, 0.2464, 0.1364], ["C", "2i", 0.2693, 0.823, 0.553], ["C", "2i", 0.2796, 0.2447, 0.6698], ["C", "2i", 0.2839, 0.1273, 0.7872], ["H", "2i", 0.0571, 0.3265, 0.9831], ["H", "2i", 0.1015, 0.6324, 0.6708], ["H", "2i", 0.2153, 0.4102, 0.4516], ["H", "2i", 0.242, 0.8833, 0.9773], ["H", "2i", 0.3618, 0.3296, 0.1187], ["H", "2i", 0.4013, 0.8367, 0.6021], ["O", "2i", 0.1575, 0.665, 0.2222], ["O", "2i", 0.4456, 0.457, 0.8272], ["N", "2i", 0.2473, 0.1386, 0.2389], ["N", "2i", 0.2637, 0.9241, 0.4477], ["N", "2i", 0.4328, 0.3639, 0.6553], ["N", "2i", 0.4374, 0.1644, 0.8555], ["S", "2i", 0.4396, 0.657, 0.2171]]}}, "values": {"formation_energy_eV_per_atom": -0.03, "energy_above_hull_meV_per_atom": 295, "cohesive_energy_eV_per_atom": 5.41, "band_gap_eV": 1.61, "gap_is_direct": false, "least_direct_gap_eV": 1.68, "density_g_per_cm3": 1.75, "volume_Å3_per_atom": 10.23, "magnetic_order": "none", "covalent_groups_of_non_metals_per_formula_unit": {"C12H6N4O2S": 1}, "dimensions_of_bonding": 0, "is_polar": false, "nearest_neighbours_Å": {"C–H": 1.08, "C–N": 1.29, "C–C": 1.38, "O–S": 1.43}, "neighbours": {"C1, C4, C5 and C8": "1 H at 1.08 Å and 2 C at 1.38 to 1.40 Å (C–C–C 118 to 119°)", "C2, C3, C11 and C12": "1 N at 1.29 to 1.34 Å and 2 C at 1.41 to 1.51 Å", "C6 and C7": "3 C at 1.40 to 1.44 Å", "C9 and C10": "1 H at 1.09 Å, 1 N at 1.33 to 1.34 Å and 1 C at 1.40 Å (N–C–C 124°)", "H1, H2, H3, H4, H5 and H6": "1 C at 1.08 to 1.09 Å", "O1 and O2": "1 S at 1.43 Å", "N1 and N2": "2 C at 1.33 to 1.34 Å (118 to 119° apart)", "N3 and N4": "1 C at 1.29 Å and 1 S at 1.68 Å (C–N–S 106°)", "S": "2 O at 1.43 Å (117° apart) and 2 N at 1.68 Å"}, "lowest_mixture_of_other_formulas": [{"formula": "C", "share_of_atoms": 0.463}, {"formula": "NH4CH2O2N", "space_group": "Ibam", "share_of_atoms": 0.189, "formation_energy_eV_per_atom": -0.731, "structure_is_from": "the Materials Project"}, {"formula": "(NH4)2SO4", "space_group": "Pna2_1", "share_of_atoms": 0.171, "formation_energy_eV_per_atom": -0.92, "structure_is_from": "the Materials Project"}, {"formula": "N2", "space_group": "P4_2/mnm", "share_of_atoms": 0.091, "formation_energy_eV_per_atom": -0.047, "structure_is_from": "the Materials Project"}, {"formula": "(NH4)2S5", "space_group": "P2_1/c", "share_of_atoms": 0.086, "formation_energy_eV_per_atom": -0.3, "structure_is_from": "the Materials Project"}], "energy_above_that_mixture_meV_per_atom": 295}, "measured": ["Measured at 173 K: a = 5.056 Å, b = 8.965 Å, c = 12.523 Å, α = 71.25°, β = 89.04° and γ = 89.35° (Inorganic Chemistry, 2011; COD 4327046). The relaxed volume is 4.8% smaller. In the measured cell, the relaxed fractional coordinates put every atom but H within 0.15 Å of its measured place, and every H within 0.24 Å. A measured place of H is often rough, above all where it was found with X-rays, which hardly see H and put it too near the atom that it is bonded to."], "notes_on_the_results": {"notes": ["DFT reaches this structure both by itself and after a learned potential has taken the relaxation's first steps. No distortion of lower symmetry was looked for, except any that an order of spins or orbitals brings, so the crystal may be unstable against one.", "The strongest bonds, judged by their lengths, form separate C₁₂H₆O₂N₄S groups, and the shortest contact between those is H–O at 2.28 Å. Between atoms other than H it is C–O at 2.77 Å.", "No moments survive from a start with parallel spins.", "The band gap is indirect, from the zone-boundary point k = (0.5, 0, 0) to the zone-boundary point k = (0.5, 0.5, 0.5). The least direct gap lies at a point near k = (−0.48, 0.37, 0.37). Here k is in the reciprocal axes of the conventional cell.", "In our tests on crystals of molecules, so narrow a gap in r²SCAN+rVV10 was typically 25 to 40% narrower than HSE06's, which may itself be too narrow."]}, "run_times": {"relaxation_and_ground_state": ["The learned potential PET-MAD, first guess at the structure, which DFT may not use (50 atoms): 34 s on 4 vCPUs (AMD EPYC).", "r²SCAN+rVV10 single point, 2 runs (50 atoms, 24 k-points, spin-polarised): 15 to 17 s each on 16 vCPUs (AMD EPYC).", "r²SCAN+rVV10 relaxation, 5 runs (50 atoms): from 9 s (24 k-points, 2 steps) to 35 s (24 k-points, 14 steps) on 16 vCPUs (AMD EPYC), summing to 99 s.", "r²SCAN+rVV10 single point with band energies, 3 runs (50 atoms, 24 k-points): from 14 s (bands at 45 k-points) to 25 s (bands at 110 k-points) on 16 vCPUs (AMD EPYC), summing to 54 s.", "Together these used 52 vCPU-minutes."]}}